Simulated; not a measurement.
{"material": "amorphous Hf₇₇Si₉Zr₉Ta₅ oxide", "family": "amorphous high-κ oxides", "design": {"base": "Hf", "second": "Ta", "second_percent": 5, "third": "Si", "third_percent": 9, "fourth": "Zr", "fourth_percent": 9, "nitrogen": 0}, "nominal_atomic_percent": {"Hf": 25.45, "O": 66.94, "Si": 2.98, "Ta": 1.65, "Zr": 2.98}, "method": "One cell of this glass, which learned potentials quenched from the melt and DFT then relaxed. One cell's values scatter about the glass's. Springs kept the hot anions from pairing. So fast a quench leaves more disorder than a real glass has, and the composition may really crystallise or unmix. VASP then calculated the cells in r²SCAN+rVV10 at one k-point, without spin. A learned potential proposes how the ions follow a strain or a field, and directions in which it slides are pinned. That can leave one cell's modulus a fifth too high. The moduli are Voigt's averages, an upper bound. Neighbours are counted within 1.32 times the cation's usual distance to its three nearest anions, and their means are over the cations. The mean bond length averages each kind of bond's median. The formation energy is from the elements' crystals and molecules, with no correction. The electrons' responses are plain r²SCAN's. The spectrum is of independent electrons on a finer mesh, with the empty bands raised by HSE06's shift. Tauc's line is fitted where α is 30,000 to 200,000 per cm, and no gap is given where it ends well below the cells' lowest transitions. The index is at 633 nm, from ε∞ in a finite field, with that spectrum's dispersion.", "check_against_measurements": {"summary": "Against measurements on dense films and bulk glasses of oxides and oxynitrides, this method's mean error, and its root-mean-square error in a change, were: density 1% low and 5% (45 cases); Young's modulus 18% low and 21% (29 cases); index 1% high and 3% (34 cases); dielectric constant κ 3% low and 37% (76 cases); Tauc gap 13% low and 23% (31 cases, and 1 with no value). Over amorphous materials of all sorts, they were 1% high and 2% for 50 bond lengths, and 1% high and 13% for 53 coordination numbers. No formation energy or thermal conductivity was compared.", "properties": {"density": {"bar": "met", "least_change_taken_as_resolved": "12%"}, "Young's modulus": {"bar": "missed, with an error in a change of 21% (23% among films), against a bar of 11% and 64% for predicting no change", "least_change_taken_as_resolved": "26%"}, "refractive index": {"bar": "missed, with an error in a change of 4.1% among films, against a bar of 3.5% and 19% for predicting no change", "least_change_taken_as_resolved": "7%"}, "dielectric constant κ": {"bar": "missed, with an error in a change of 37% (45% among films), against a bar of 15% and 90% for predicting no change", "least_change_taken_as_resolved": "57%"}, "Tauc gap": {"bar": "missed, with an error in a change of 23%, against a bar of 9% and 39% for predicting no change", "least_change_taken_as_resolved": "26%"}, "mean bond length": {"bar": "missed, with an error in a change of 2.7% among films, against a bar of 2% and 22% for predicting no change", "least_change_taken_as_resolved": "4%"}, "mean coordination number": {"bar": "missed, with an error in a change of 13% (15% among films), against a bar of 10% and 69% for predicting no change", "least_change_taken_as_resolved": "17%"}}}, "atoms_in_the_cell": {"Hf": 26, "O": 69, "Si": 3, "Ta": 2, "Zr": 3}, "density_g_per_cm3": 9.035, "youngs_modulus_gpa": 155.029, "mean_coordination": 6.529, "mean_bond_length_angstrom": 2.096, "formation_energy_ev_per_atom": -3.628, "static_dielectric_constant": 22.917, "refractive_index": 2.13, "tauc_gap_ev": 5.025, "bulk_modulus_gpa": 137.421, "shear_modulus_gpa": 59.082, "electronic_dielectric_constant": 4.403, "hse06_gap_between_levels_at_gamma_ev": 4.935, "failures": [], "structure_from_the_learned_potential": {"cubic_cell_side_angstrom": 10.625, "positions_angstrom": {"Hf": [[4.174, 2.739, 0.488], [2.665, 5.344, 9.68], [1.042, 5.909, 4.431], [3.374, 8.207, 8.489], [8.472, 9.73, 1.376], [4.991, 10.262, 2.305], [6.672, 4.49, 9.808], [1.375, 8.98, 3.249], [9.921, 4.189, 9.668], [3.333, 6.708, 2.153], [4.025, 1.909, 6.994], [8.934, 4.318, 4.605], [10.018, 6.548, 7.633], [6.419, 7.389, 3.216], [0.818, 2.987, 6.834], [0.785, 10.296, 6.342], [8.525, 9.339, 7.781], [10.556, 1.154, 3.575], [8.908, 8.046, 4.948], [9.422, 1.217, 9.533], [6.11, 0.266, 9.703], [6.559, 0.501, 5.081], [7.764, 2.32, 1.964], [3.897, 9.063, 5.465], [0.762, 3.821, 1.833], [0.491, 8.351, 10.474]], "O": [[1.621, 7.707, 1.556], [8.195, 3.028, 9.125], [7.772, 0.96, 0.224], [2.486, 1.554, 0.553], [2.91, 7.705, 3.945], [5.838, 2.355, 6.023], [8.306, 4.608, 0.654], [2.114, 1.312, 7.051], [8.935, 0.641, 2.485], [3.859, 6.658, 0.135], [0.72, 5.028, 8.385], [1.843, 9.804, 10.171], [7.167, 9.125, 9.245], [2.844, 3.809, 7.3], [4.195, 3.201, 2.508], [6.524, 9.55, 0.97], [8.169, 6.129, 3.4], [3.085, 9.819, 1.847], [6.376, 4.182, 7.845], [8.077, 1.806, 5.458], [2.309, 4.026, 0.499], [4.665, 5.299, 5.89], [4.835, 1.614, 8.78], [6.215, 6.434, 9.144], [8.742, 5.525, 8.787], [6.255, 3.132, 0.673], [9.719, 6.093, 5.572], [5.049, 5.781, 3.198], [6.526, 1.0, 3.087], [10.133, 2.659, 0.563], [0.551, 4.088, 5.119], [7.131, 6.827, 1.216], [1.671, 2.346, 3.102], [7.593, 0.878, 8.111], [0.068, 7.576, 3.83], [4.751, 0.128, 6.207], [7.161, 3.646, 3.359], [5.476, 9.3, 4.133], [0.127, 2.527, 8.694], [9.57, 2.876, 3.157], [0.824, 10.58, 1.996], [8.11, 7.387, 7.116], [7.166, 4.621, 5.64], [4.993, 0.872, 0.689], [2.441, 9.198, 7.125], [8.019, 8.744, 3.186], [6.763, 7.203, 5.146], [4.508, 4.269, 9.836], [9.849, 8.043, 8.949], [0.067, 5.445, 0.516], [4.651, 9.258, 9.592], [9.281, 3.6, 6.694], [2.155, 5.191, 2.896], [4.91, 8.072, 1.95], [2.101, 6.146, 6.102], [10.08, 0.065, 7.93], [1.759, 7.231, 9.312], [3.7, 6.106, 8.093], [4.78, 7.945, 6.918], [7.83, 9.711, 5.868], [0.204, 1.511, 5.549], [3.618, 3.022, 4.94], [2.192, 10.023, 4.795], [10.221, 5.153, 2.922], [3.94, 0.859, 3.571], [10.272, 8.501, 6.506], [10.359, 9.924, 4.401], [9.538, 7.883, 1.149], [9.857, 10.119, 10.544]], "Si": [[2.105, 0.061, 0.884], [3.271, 2.294, 3.53], [3.294, 5.294, 6.741]], "Ta": [[8.991, 6.095, 1.63], [7.585, 2.793, 7.082]], "Zr": [[6.343, 6.286, 6.942], [5.445, 4.121, 4.313], [5.827, 7.801, 10.567]]}}, "structure_relaxed_by_dft": {"cubic_cell_side_angstrom": 10.591, "positions_angstrom": {"Hf": [[4.153, 2.721, 0.45], [2.659, 5.292, 9.601], [1.04, 5.914, 4.43], [3.338, 8.197, 8.479], [8.441, 9.725, 1.382], [4.989, 10.236, 2.293], [6.662, 4.483, 9.768], [1.376, 8.959, 3.231], [9.889, 4.154, 9.655], [3.338, 6.662, 2.125], [4.019, 1.909, 6.965], [8.914, 4.306, 4.596], [9.975, 6.513, 7.612], [6.388, 7.373, 3.218], [0.82, 2.988, 6.831], [0.774, 10.258, 6.337], [8.481, 9.296, 7.755], [10.521, 1.15, 3.594], [8.882, 8.031, 4.925], [9.408, 1.201, 9.511], [6.079, 0.269, 9.669], [6.548, 0.509, 5.033], [7.828, 2.378, 1.875], [3.876, 9.052, 5.444], [0.77, 3.824, 1.884], [0.481, 8.292, 10.451]], "O": [[1.626, 7.665, 1.549], [8.182, 3.001, 9.087], [7.748, 0.945, 0.22], [2.454, 1.55, 0.519], [2.903, 7.671, 3.924], [5.839, 2.358, 5.978], [8.267, 4.531, 0.698], [2.118, 1.316, 7.04], [8.913, 0.678, 2.481], [3.843, 6.646, 0.11], [0.708, 4.988, 8.357], [1.859, 9.729, 10.124], [7.141, 9.094, 9.224], [2.847, 3.828, 7.305], [4.185, 3.167, 2.49], [6.503, 9.517, 0.96], [8.138, 6.12, 3.408], [3.062, 9.81, 1.868], [6.348, 4.157, 7.818], [8.084, 1.808, 5.41], [2.285, 4.03, 0.498], [4.649, 5.288, 5.84], [4.802, 1.644, 8.776], [6.202, 6.417, 9.11], [8.697, 5.501, 8.808], [6.229, 3.101, 0.636], [9.698, 6.073, 5.556], [5.044, 5.746, 3.158], [6.517, 0.992, 3.057], [10.028, 2.623, 0.586], [0.577, 4.081, 5.109], [7.102, 6.782, 1.203], [1.681, 2.305, 3.094], [7.527, 0.874, 8.059], [0.064, 7.563, 3.814], [4.742, 0.141, 6.195], [7.18, 3.631, 3.325], [5.455, 9.256, 4.124], [0.151, 2.504, 8.695], [9.614, 2.905, 3.138], [0.792, 10.527, 1.968], [8.083, 7.35, 7.092], [7.149, 4.607, 5.624], [4.958, 0.861, 0.68], [2.411, 9.175, 7.099], [7.983, 8.728, 3.165], [6.726, 7.182, 5.138], [4.491, 4.268, 9.788], [9.804, 8.005, 8.926], [0.038, 5.424, 0.546], [4.638, 9.242, 9.554], [9.266, 3.607, 6.698], [2.143, 5.155, 2.897], [4.882, 8.05, 1.941], [2.084, 6.168, 6.112], [10.027, 0.068, 7.895], [1.731, 7.173, 9.266], [3.723, 6.113, 8.058], [4.759, 7.956, 6.904], [7.809, 9.679, 5.84], [0.205, 1.516, 5.556], [3.606, 3.012, 4.941], [2.168, 10.01, 4.775], [10.19, 5.169, 2.939], [3.965, 0.839, 3.608], [10.239, 8.459, 6.499], [10.304, 9.888, 4.4], [9.496, 7.862, 1.161], [9.84, 10.074, 10.509]], "Si": [[2.088, 0.053, 0.865], [3.275, 2.267, 3.529], [3.293, 5.305, 6.711]], "Ta": [[8.949, 6.074, 1.635], [7.569, 2.78, 7.057]], "Zr": [[6.296, 6.281, 6.923], [5.45, 4.088, 4.28], [5.795, 7.777, 10.532]]}}, "run_times": ["melt and quench on the learned potential PET-MAD-S 1.6 (with VASP's single points, to correct its pressure), 6 runs (99 to 103 atoms): 5,738 to 6,474 s each on 4 vCPUs (AMD EPYC).", "r²SCAN+rVV10 relaxation in VASP, 6 runs (99 to 103 atoms): 291 to 998 s each on 16 vCPUs (AMD EPYC, Intel Xeon).", "r²SCAN response to a field in VASP, 4 runs (100 to 103 atoms): 879 to 1,998 s each on 16 vCPUs (AMD EPYC, Intel Xeon).", "r²SCAN+rVV10 force constants in VASP, 4 runs (100 to 103 atoms): 489 to 805 s each on 16 vCPUs (AMD EPYC, Intel Xeon).", "r²SCAN+rVV10 elastic constants in VASP, 6 runs (99 to 103 atoms): 813 to 1,565 s each on 16 vCPUs (AMD EPYC, Intel Xeon).", "HSE06 levels in VASP, 4 runs (100 to 103 atoms): 143 to 274 s each on 16 vCPUs (AMD EPYC).", "r²SCAN optical spectrum in VASP, 4 runs (100 to 103 atoms): 564 to 586 s each on 16 vCPUs (AMD EPYC, Intel Xeon)."]}